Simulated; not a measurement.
{"formula": "InBr", "space_group": "Cmcm", "property": "effective masses", "method": {"name": "r²SCAN+rVV10 without spin–orbit coupling or phonons, as the bare bands' conductivity masses, averaged over each edge's carriers at 300 K", "program": "Our DFT code and BoltzTraP2 26.3.1", "known_error": "In our tests against HSE06 with spin–orbit coupling, r²SCAN's mean masses were 8% off for the electrons of 12 semiconductors and 13% off for the holes of nine, which were mostly too light."}, "notes": ["A carrier's mass is the harmonic mean over directions.", "The distance to the next band is the least at one k-point, among the states within 0.1 eV of the edge.", "Spin–orbit coupling on its heavy atoms can change the masses markedly.", "Coordinates of k are in the reciprocal axes of the conventional cell."], "caution": "The crystal's structure or ground state is in some doubt; see the notes after the results.", "structure": {"cell": {"a": 4.514, "b": 12.203, "c": 4.518}, "sites": [["In", "4c", 0, 0.1041, 0.25], ["Br", "4c", 0, 0.3482, 0.25]], "relaxed_in": "r²SCAN+rVV10", "starting_structure": "a measured one from the Crystallography Open Database"}, "values": {"electron_mass_mₑ": 0.24, "electron_masses_by_direction_mₑ": {"along c": 0.15, "along a": 0.3, "along b": 0.39}, "electron_density_of_states_mass_mₑ": 0.39, "effective_density_of_conduction_states_at_300_K_per_cm3": 6.2e+18, "conduction_bottom_at": "near k = (0, 0.99, 0.32)", "distance_to_the_next_conduction_band_eV": 1.27, "hole_mass_mₑ": 0.3, "hole_masses_by_direction_mₑ": {"along c": 0.16, "along a": 0.35, "along b": 1.0}, "hole_density_of_states_mass_mₑ": 0.57, "effective_density_of_valence_states_at_300_K_per_cm3": 1.1e+19, "valence_top_at": "near k = (0.54, 0, 0)", "distance_to_the_next_valence_band_eV": 1.46}, "ground_state": {"method": "r²SCAN+rVV10", "program": "our DFT code", "energy_above_hull_meV_per_atom": 0, "magnetic_order": "none"}, "notes_on_the_results": {"notes": ["The remaining notes are on the crystal's structure and ground state.", "The crystal's strongest bonds, judged by their lengths, formed separate groups or atoms before its relaxation, and now form a three-dimensional network.", "Only estimates put some other structures of this formula higher, so one may still be lower. They rest partly on a stored DFT result in VASP's r²SCAN, shifted by a fit to the scale of our DFT code's r²SCAN+rVV10, and partly on a structure that a learned potential relaxed, and DFT didn't.", "At its size, the gap in r²SCAN+rVV10 is typically 20 to 40% too narrow, by our tests, and can be under half the real one."]}, "run_times": {"this_property": ["Our DFT code, r²SCAN+rVV10 single point with band energies, 5 runs (4 atoms, 72 k-points): from 5 s (bands at 1 k-point) to 15 s (bands at 239 k-points) on 4 vCPUs (AMD EPYC), summing to 48 s.", "Our DFT code, r²SCAN+rVV10 single point with band energies, 2 runs (4 atoms, 72 k-points, bands at 320 k-points): 6 s each on 16 vCPUs (AMD EPYC).", "BoltzTraP2, band interpolation and Boltzmann transport (4 atoms, 2 bands, 763 irreducible k-points): 35 s on 4 vCPUs (AMD EPYC).", "Together these used 8.7 vCPU-minutes."]}}